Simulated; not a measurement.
{"formula": "Nd4InSbS9", "space_group": "P4_32_12", "property": "relaxed structure and ground state", "method": {"name": "revPBE+D3", "program": "our DFT code", "in_general": "The crystal is relaxed with density functional theory in our DFT code, a plane-wave PAW code, using revPBE+D3, with spin. That is revPBE, a GGA functional, with the D3(BJ) correction for dispersion forces. DFT starts from a learned potential's guess (PET-MAD or PET-OMat) where that lies near the starting structure, and from the starting structure too where the guess goes far. A few collinear magnetic orders are tried wherever a moment survives, and the relaxation keeps the starting symmetry unless such an order lowers it. All this is at 0 K, for perfectly ordered crystals, without zero-point energy, spin–orbit coupling or a Hubbard U.", "caveats": ["Holding 4f in the core can leave false steps in formation energy against La and Lu, which keep it in the valence. We haven't measured them in revPBE+D3. A frozen 4f shell overstates the lanthanides' contraction. In our r²SCAN tests against measured cells, insulators' volumes were typically 2% too large with Pr or Nd and 1 to 2% too small with Dy to Tm, against 0.5% too large with Y, La or Lu.", "Our PAW files hold the 4f electrons of Nd in the core, as those of a trivalent ion, so its 4f moments and levels are left out unless a method treats that shell by name."]}, "notes": ["Nd is calculated as trivalent, with its 4f electrons held in the core, so their moment and levels are left out. Its PAW file is pslibrary's, regenerated by Quantum ESPRESSO 7.5's atomic code with an added f projector that was set by agreement with VASP.", "Holding 4f in the core can leave false steps in formation energy against La and Lu, which keep it in the valence. We haven't measured them in revPBE+D3. A frozen 4f shell overstates the lanthanides' contraction. In our r²SCAN tests against measured cells, insulators' volumes were typically 2% too large with Pr or Nd and 1 to 2% too small with Dy to Tm, against 0.5% too large with Y, La or Lu."], "structure": {"cell": {"a": 9.998, "c": 27.74}, "sites": [["Nd", "8b", 0.0027, 0.231, 0.3], ["Nd", "8b", 0.0115, 0.35, 0.446], ["Nd", "8b", 0.057, 0.7283, 0.5916], ["Nd", "8b", 0.0601, 0.2778, 0.587], ["In", "8b", 0.013, 0.7971, 0.4535], ["Sb", "8b", 0.006, 0.1466, 0.806], ["S", "4a", 0.1983, 0.1983, 0], ["S", "4a", 0.8174, 0.8174, 0], ["S", "8b", 0.0046, 0.4956, 0.7798], ["S", "8b", 0.0025, 0.6026, 0.3999], ["S", "8b", 0.0059, 0.9923, 0.3978], ["S", "8b", 0.0086, 0.1827, 0.712], ["S", "8b", 0.0182, 0.8113, 0.6996], ["S", "8b", 0.178, 0.7019, 0.8726], ["S", "8b", 0.1941, 0.298, 0.3713], ["S", "8b", 0.199, 0.7897, 0.9941]], "relaxed_in": "revPBE+D3", "starting_structure": "a measured one from the Crystallography Open Database", "before_relaxation": {"space_group": "P4_32_12", "cell": {"a": 10.072, "c": 27.829}, "sites": [["Nd", "8b", 0.0016, 0.233, 0.3007], ["Nd", "8b", 0.0103, 0.3494, 0.4472], ["Nd", "8b", 0.0562, 0.7277, 0.5924], ["Nd", "8b", 0.0597, 0.2756, 0.5883], ["In", "8b", 0.013, 0.7957, 0.4531], ["Sb", "8b", 0.0092, 0.1414, 0.8054], ["S", "4a", 0.193, 0.193, 0], ["S", "4a", 0.8165, 0.8165, 0], ["S", "8b", 0.001, 0.4967, 0.7814], ["S", "8b", 0.0036, 0.6021, 0.401], ["S", "8b", 0.0047, 0.9904, 0.3989], ["S", "8b", 0.0099, 0.1771, 0.7112], ["S", "8b", 0.02, 0.812, 0.7003], ["S", "8b", 0.1766, 0.7015, 0.8736], ["S", "8b", 0.1899, 0.2981, 0.372], ["S", "8b", 0.1975, 0.7934, 0.9943]]}}, "values": {"volume_Å3_per_atom": 23.11, "density_g_per_cm3": 5.28, "formation_energy_eV_per_atom": -1.653, "band_gap_eV": 2.14, "least_direct_gap_eV": 2.17, "magnetic_order_without_4f_moments": "none"}, "measured": ["The calculation began from the structure of COD 4117408 (Zhao et al., Journal of the American Chemical Society, 2012, doi:10.1021/ja2109008)."], "notes_on_the_results": {"notes": ["Relaxed Nd₄InSbS₉: space group P4_32_12, 120 atoms in the primitive cell, 23.11 Å³ per atom, 5.28 g/cm³", "Neighbours: Nd1 has 9 S (6 at 2.79 to 2.88 and 3 at 3.34 to 3.61 Å). Nd2 has 7 S (6 at 2.79 to 2.86 and 1 at 3.47 Å) [1 more S at 3.64 Å]. Nd3 has 8 S (7 at 2.77 to 3.13 and 1 at 3.68 Å). Nd4 has 8 S (6 at 2.78 to 2.87 and 2 at 3.63 to 3.72 Å). In has 4 S (2 at 2.45, 1 at 2.48 and 1 at 2.49 Å) [InS₄ tetrahedron, angles 104 to 114°]. Sb has 4 S at 2.47 to 2.90 Å [SbS₄, all to one side, with angles of 76 to 159°]. S1 has 2 In at 2.48 Å (108° apart) and 4 Nd (2 at 3.42 and 2 at 3.68 Å). S2 has 4 Nd (2 at 2.82 and 2 at 2.87 Å). S3 and S9 have 4 Nd at 2.78 to 2.87 Å. S4 has 1 In at 2.45 Å and 3 Nd (1 at 2.83, 1 at 2.84 and 1 at 2.85 Å). S5 has 1 In at 2.49 Å, 3 Nd (1 at 2.83, 1 at 2.87 and 1 at 3.61 Å) and 1 Sb at 2.90 Å. S6 has 2 Sb at 2.49 and 2.63 Å and 2 Nd at 2.88 and 3.47 Å. S7 has 1 Sb at 2.47 Å and 3 Nd (1 at 2.82, 1 at 2.86 and 1 at 3.13 Å). S8 has 4 Nd (2 at 2.77, 1 at 2.79 and 1 at 2.83 Å). S10 has 1 In at 2.45 Å and 4 Nd (2 at 2.86 to 2.92 and 2 at 3.34 to 3.72 Å). The shortest Nd–Sb distance is 3.78 Å, Sb–Sb 3.78 Å, Nd–In 3.90 Å and In–In 4.00 Å.", "Formation energy: −1.653 eV per atom, from double hcp Nd (space group P6_3/mmc), fcc In (space group Fm-3m, not its usual form), rhombohedral Sb (space group R-3m) and orthorhombic S₈ (space group Fddd).", "Magnetism: no moments survive from a start with parallel spins. Nd's 4f moment is left out, since its 4f electrons are held in the core.", "Band gap (revPBE+D3): 2.14 eV, indirect, from Γ to a point near k = (0.38, 0, 0). At their nearest, the two edges' k-points lie 0.24 Å⁻¹ apart. The least direct gap is 2.17 eV, at Γ. Here k is in the reciprocal axes of the conventional cell."]}, "run_times": {"this_calculation": ["The learned potential PET-OMat, first guess at the structure, which DFT may not use (120 atoms): 18 s on 4 vCPUs (Intel Xeon).", "Our DFT code, revPBE+D3 single point, 2 runs (120 atoms): 4.8 min (16 k-points) and 7.7 min (9 k-points, spin-polarised) on 16 vCPUs (AMD EPYC).", "Our DFT code, revPBE+D3 relaxation (120 atoms, 9 k-points, 9 steps): 21 min on 16 vCPUs (Intel Xeon).", "Our DFT code, revPBE+D3 single point with band energies, 3 runs (120 atoms, 9 k-points): from 5.6 min (bands at 7 k-points) to 19 min (bands at 27 k-points) on 16 vCPUs (AMD EPYC), summing to 38 min.", "s-dftd3, D3 dispersion energies at several volumes (120 atoms): 2 s on 4 vCPUs (AMD EPYC).", "Together these used 19 vCPU-hours."]}}